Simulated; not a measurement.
{"fragment": "AlH(CH3)2", "formula": "AlC2H7", "covered_by": "CO*, 6 in the cell, or 6.6 a nm²", "face": "CoAl(110)", "about": "Part of a network of reactions for the thermal atomic layer deposition of CoAl on itself. The slab was cut from the crystal at rev-vdW-DF2's lattice (a = 2.839 Å), and is 6.2 Å thick, with its lowest 50% of atoms held and Al and Co outermost. It's the face that NiAl and RhAl have lowest in rev-vdW-DF2, and its surface energy is 5% above that of CoAl's own lowest, (210), at the middle of the film's range of chemical potentials. In rev-vdW-DF2's tests of this slab with Cl, CO and an adatom, a finer k-mesh than the energies' moved an energy of adsorption by up to 0.02 eV (0.8%), a wider cell (where the site was the same) by 0.006 eV (0.3%), and more held layers by 0.04 eV (1.9%), where the percentages are of those energies' mean size. The clean slab has no moment in rev-vdW-DF2, but r²SCAN+rVV10 has a magnetic state that is 41 meV an atom lower, which isn't used.", "method": "Plane-wave PAW DFT in our DFT code. rev-vdW-DF2 made the structures and vibrations, from starts that learned potentials proposed, and r²SCAN+rVV10, optB88-vdW and RPBE are single points on those structures. optB88-vdW is close kin to rev-vdW-DF2, so their agreement shows little. RPBE has no dispersion, so it binds large fragments too weakly, to the slab and to each other. A star marks what is adsorbed. Energies are electronic, with no zero-point energy unless they say so. PET-MAD ran with D3 dispersion. The slab is Al32Co32, with its lowest 32 atoms held, in a cell of 0.91 nm² by 25 Å, with a dipole correction. Its k-mesh is 2×2 shifted for structures and 3×3 shifted for energies, which are extrapolated from a Gaussian smearing of 0.2 eV. Each energy had a search for lower electronic states. rev-vdW-DF2's also tested for a magnet, and the other methods have spin only where it found one. In a bond or a structure the slab's atoms are marked (s) and the layer's (l), and z is from the slab's highest atom under the layer alone. Atoms count as bonded within 1.22 times the sum of their covalent radii plus 0.1 Å, and hollows of different stacking aren't told apart. Wavenumbers are with the slab held still, so by the reduced mass the stretch of a bond to one of its atoms is too low, by up to about half where that atom is much the lighter. The layer is held still too, so the stretch of a heavy atom's bond to one of its light atoms can be several times too low. The layer's copies are spectators, and whatever the equation names is added to them. Every structure has that same count, which stay whole on the slab but are arranged anew, and its energy is taken against the layer alone, as its own search arranged it, which needn't be the lowest way. What is added can squeeze the spectators into the rest of a small cell, which can cost more than on a wide face at this coverage. Only a metal atom that is added, bare or in a complex, may bond to spectators, and not if one of its ligands is their like. Any other bond to one counts as another species, and so as another step. Whether such a layer would form, or last at a process's temperature, isn't tested here.", "the_layer_alone_in_rev-vdW-DF2": {"copies_by_their_bonds": {"C to 1 Co": 6}}, "known_errors": ["Against 9 binding energies of H, O and small molecules on Ru, Rh and Ir, derived from measurements, the mean absolute error was 0.33 eV (29% of the mean size) in rev-vdW-DF2, 0.49 (43%) in r²SCAN+rVV10, 0.33 (29%) in optB88-vdW and 0.29 (25%) in RPBE. In rev-vdW-DF2, all of them were too strong. RPBE's error is mostly that of NH₃ and two alkanes, which it binds too weakly or not at all. In rev-vdW-DF2, 7 differences between them of over 0.2 eV (0.61 on average) were 25% off, and 100% had the right sign. So rev-vdW-DF2 missed our pass mark (0.2 eV and 25%, with differences under 50% off and 85% right in sign). Trends between faces are barely tested. No measured case had a halogen, a precursor or a large ligand, or was on Mo or a compound.", "In all 26 whole reactions that were checked against tabulated enthalpies (of metal halides, carbonyls and RuO₄), all four methods put the way from the gaseous precursor to the film too far uphill, by a mean 1.6 to 1.9 eV a molecule (47% to 57% of the mean size). Their spread doesn't show this error, and how it's shared among the steps is unknown.", "That check is of clean faces. Among spectators only two values were checked, water's binding among O on Ru and CO's barrier to burning among O on Rh (with 0.44 of a layer, against the measured 0.5), and the mean absolute error was 0.18 eV (20% of the mean size) in rev-vdW-DF2, 0.33 (37%) in r²SCAN+rVV10, 0.18 (21%) in optB88-vdW and 0.27 (30%) in RPBE. These are too few for a pass.", "A lower arrangement may exist. A fragment that is no step's reactant has seldom had such a start.", "Of 161 random states and tops on covered faces, a search twice as long from another seed found one lower by over 0.1 eV for 29 (18%), by 1.12 eV at most, and only a higher one for 25. It found one for 1 of the 2 that had none.", "In 14 random cases with no spin in the narrower cells, VASP's r²SCAN+rVV10 gave the saddles' heights over their two ends within 0.008 eV of this program's on average (1.0% of their mean size), and 0.04 eV at worst."], "search": "The learned potential PET-MAD relaxed 56 starts, and then 32 changes to the lowest. The starts brought the free molecule down onto the layer or into a hole in it, or took its poses from the clean face, so a lower form may lie behind a barrier. Another learned potential relaxed the lowest again. DFT relaxed 5 of the proposed structures.", "reaction": "AlH(CH3)2(g) → AlH(CH3)2*", "its_energy_eV": {"covered": {"rev-vdW-DF2": -1.97, "r²SCAN+rVV10": -2.39, "optB88-vdW": -1.96, "RPBE": -0.67, "range": "1.72 eV, 98% of their mean size (0.43 eV without RPBE)", "signs": "agree"}, "clean": {"rev-vdW-DF2": -2.56, "r²SCAN+rVV10": -2.85, "optB88-vdW": -2.49, "RPBE": -1.82}}, "rise_from_the_clean_face_eV": {"rev-vdW-DF2": 0.59, "r²SCAN+rVV10": 0.46, "optB88-vdW": 0.53, "RPBE": 1.15, "range": "0.69 eV, 101% of their mean size (0.13 eV without RPBE)", "signs": "agree"}, "entrance": "PET-MAD pressed the molecule through the layer onto the slab and lifted it off in several ways, and DFT relaxed only the highest point of the lowest one or two, with the height of its centre held and springs that keep its bonds from stretching far, which can raise it. A point whose layer then moved by over 0.8 Å is passed over, so the easiest way in may be lower. It lay 5.4 Å from the slab, and at -0.19 eV against the free molecule in rev-vdW-DF2. So no clear barrier over the gas was seen, but the potential may hide one further in.", "in_rev-vdW-DF2": {"bonded": "Al to 2 Al and 2 Co; H to 1 Co", "bonded_on_the_clean_face": "Al to 2 Al and 2 Co; H to 1 Co", "bonds_to_the_slab_Å": {"Al1–Co(s)": [2.53, 2.62], "Al1–Al(s)": [2.88, 2.88], "H10–Co(s)": [1.53]}, "own_bonds_Å": {"Al1–C2": 1.98, "Al1–C6": 1.98, "Al1–H10": 1.89}, "bader_charge_e": 0.27, "bader_charges_e": {"Al1": 2.09, "C2": -0.71, "C6": -0.71}, "work_function_eV": {"the_layer_alone": 5.87, "with_it": 5.7}, "wavenumbers_cm-1": "51 79 109 131 138 154 163 179 206 228 525 569 575 618 638 676 974 1163 1175 1383 1388 1392 1403 1748 2920 2922 2983 2986 3082 3084", "to_the_nearest_spectators_Å": ["H8–C(l) 2.57", "H3–C(l) 2.58", "H8–C(l) 2.63"], "structure_Å": "Al1 0.00 0.00 2.07; C2 1.38 -0.82 3.23; H3 2.00 -1.64 2.86; H4 2.07 -0.03 3.59; H5 0.83 -1.20 4.11; C6 -1.25 1.02 3.23; H7 -0.73 1.92 3.61; H8 -2.22 1.33 2.85; H9 -1.44 0.36 4.09; H10 -1.03 -1.47 1.48; Al(s) -1.74 1.05 0.03; Al(s) 1.57 -1.29 0.03; Co(s) 0.69 0.98 -0.15; Co(s) -0.90 -1.28 -0.03; C(l) -4.51 1.18 1.69; C(l) 2.62 -3.85 1.69; C(l) -2.85 3.60 1.68"}, "doubts": ["Some of these results are doubtful; see the notes after them."], "notes_on_the_results": {"doubts": ["In rev-vdW-DF2 1 of 3 starts of AlH(CH3)2* on the clean face didn't stay as they were. The lowest of those became Al(CH3)* + CH3* + H*, 0.41 eV below the given state, which may be short-lived.", "On PET-MAD 37 of 112 starts of AlH(CH3)2* on the clean face broke up, so it may split as it lands. Its state is only the lowest that stayed whole."]}, "run_times": ["a search for a fragment's layers with the learned potential PET-MAD (92 atoms): 2,304 s on 16 vCPUs (AMD EPYC).", "anneals by molecular dynamics, and relaxations with a learned potential, and not DFT (76 atoms): 90 s on one shared H100.", "relaxations with a learned potential, and not DFT, 2 runs (76 to 86 atoms): 2 s each on one shared H100.", "rev-vdW-DF2 relaxation of a slab in our DFT code, 9 runs (76 to 86 atoms): 61 to 374 s each on 16 vCPUs (AMD EPYC, Intel Xeon).", "rev-vdW-DF2 single point on a slab in our DFT code, with a search for lower electronic states, 7 runs (76 to 86 atoms): 32 to 796 s each on 16 vCPUs (AMD EPYC, Intel Xeon).", "a search for a fragment's poses with the learned potential PET-MAD (74 atoms): 850 s on 16 vCPUs (AMD EPYC).", "a search for a fragment's poses among spectators with the learned potential PET-MAD (86 atoms): 630 s on 16 vCPUs (AMD EPYC).", "r²SCAN+rVV10 single point on a slab in our DFT code, with a search for lower electronic states, 4 runs (76 to 86 atoms): 113 to 176 s each on 16 vCPUs (AMD EPYC, Intel Xeon).", "optB88-vdW single point on a slab in our DFT code, with a search for lower electronic states, 4 runs (76 to 86 atoms): 31 to 195 s each on 16 vCPUs (AMD EPYC, Intel Xeon).", "RPBE single point on a slab in our DFT code, with a search for lower electronic states, 4 runs (76 to 86 atoms): 26 to 92 s each on 16 vCPUs (AMD EPYC, Intel Xeon).", "rev-vdW-DF2 force constants of an adsorbate by finite differences in our DFT code, 2 runs (86 atoms): 415 to 1,097 s each on 16 vCPUs (Intel Xeon).", "rev-vdW-DF2 relaxation with a molecule's height held in our DFT code, with the learned potential PET-MAD choosing the steps, 2 runs (86 atoms): 59 to 129 s each on 16 vCPUs (AMD EPYC, Intel Xeon)."]}